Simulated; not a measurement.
{"formula": "Sc2ZrZn", "space_group": "P4mm", "property": "plasma frequency and Fermi velocity", "method": {"name": "r²SCAN", "program": "The DFT code and BoltzTraP2 26.3.1", "known_error": "In our tests on 28 metals, its plasma frequencies missed the measured ones by 13% in the median and were mostly too high, most of all in the magnets Fe and FeSn, at 1.7 and 2.6 times the measured."}, "notes": ["BoltzTraP2 interpolated the bands from 795 irreducible k-points. The sums over the Fermi surface are at 300 K, without spin–orbit coupling. The plasma frequency is Drude's, unscreened. All electrons are taken to have one mean free path λ, which isn't calculated. Correlations that make electrons heavier are left out.", "These are the figures of the magnetic order that is given, and can change much with that order."], "caution": "The crystal's structure or ground state is in some doubt; see the notes after the results.", "values": {"plasma_frequency_eV": 1.82, "rms_fermi_velocity_1e5_m_per_s": 1.79, "resistivity_times_mean_free_path_1e-16_ohm_m2": 32.0, "lowest_plasma_frequency_eV": 0.72, "highest_plasma_frequency_eV": 2.17, "resistivity_times_mean_free_path_along_best_axis_1e-16_ohm_m2": 23.2, "resistivity_times_mean_free_path_along_worst_axis_1e-16_ohm_m2": 134}, "structure": {"cell": {"a": 3.27, "c": 8.073}, "sites": [["Sc", "1a", 0, 0, 0], ["Sc", "1b", 0.5, 0.5, 0.2986], ["Zr", "1a", 0, 0, 0.5667], ["Zn", "1b", 0.5, 0.5, 0.7904]], "relaxed_in": "r²SCAN", "starting_structure": "a calculated one from the Alexandria database"}, "ground_state": {"method": "r²SCAN", "program": "dft", "energy_above_hull_meV_per_atom": 85, "magnetic_order": "antiferromagnetic"}, "notes_on_the_results": {"notes": ["The plasma frequency is 2.17 eV in the ab plane and 0.72 along c, with a root mean square of 1.82. On their own k-mesh, these sums have 0.85 states per eV and atom at the Fermi level.", "The resistivity times λ is 23.2 × 10⁻¹⁶ Ω m² in the ab plane and 134 along c, with a harmonic mean of 32.0.", "The remaining notes are on the crystal's structure and ground state.", "DFT often gives a metal weak moments that the real one lacks, so this one's may not be real."]}, "run_times": {"this_property": ["r²SCAN single point with band energies, 7 runs (8 atoms, 1,200 k-points, spin-polarised): from 35 s (bands at 56 k-points) to 88 s (bands at 795 k-points) on 16 vCPUs (Intel Xeon), summing to 7.0 min.", "BoltzTraP2, band interpolation and Boltzmann transport, 4 runs (8 atoms, 14 bands): from 5 s (56 irreducible k-points) to 8 s (795 irreducible k-points) on 4 vCPUs (Intel Xeon), summing to 23 s.", "Together these used 1.9 vCPU-hours."]}}